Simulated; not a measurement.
{"formula": "Li6NI2F", "space_group": "Pmmn", "property": "spin–orbit splittings at the band edges", "method": {"name": "r²SCAN with spin–orbit coupling", "program": "dft", "known_error": "In our tests on 11 semiconductors with no atom heavier than tellurium, r²SCAN's split-off energies were typically 5% under the measured ones (in Carrier and Wei, arXiv:cond-mat/0403409), while its gaps are usually too narrow, and its spin splittings have had only one test against measurement (Sakano et al., arXiv:1205.3005)."}, "notes": ["The bands, and so the gap, were made self-consistent with spin–orbit coupling, with no atom moved.", "The crystal has an inversion, which with time reversal keeps every level twofold, so no band's spins are split.", "Coordinates of k are in the reciprocal axes of the conventional cell.", "The remaining notes are on the crystal's structure and ground state.", "The gap in r²SCAN is typically 20 to 30% too narrow, by our tests."], "values": {"r²SCAN_gap_without_the_coupling_eV": 2.62, "r²SCAN_gap_with_the_coupling_eV": 2.61, "valence_top_at": "near k = (0.37, 0.08, 0)", "conduction_bottom_at": "Γ", "valence_spin_splitting_meV": 0, "valence_spin_splitting_coefficient_α_eV_Å": 0, "conduction_spin_splitting_meV": 0, "conduction_spin_splitting_coefficient_α_eV_Å": 0}, "structure": {"origin_choice": 2, "cell": {"a": 6.295, "b": 7.944, "c": 7.024}, "sites": [["Li", "4e", 0.25, 0.4985, 0.1943], ["Li", "4f", 0.0274, 0.25, 0.9938], ["Li", "4f", 0.0432, 0.25, 0.3784], ["N", "2a", 0.25, 0.25, 0.1826], ["I", "4e", 0.25, 0.0111, 0.693], ["F", "2b", 0.25, 0.75, 0.1262]], "relaxed_in": "r²SCAN", "starting_structure": "a calculated one from the Alexandria database"}, "ground_state": {"method": "r²SCAN", "program": "dft", "energy_above_hull_meV_per_atom": 78, "magnetic_order": "none"}, "notes_on_the_results": {"notes": ["Without the coupling, neither edge is a threefold level that lies clear of the other bands, so no split-off energy is given."]}, "run_times": {"this_property": ["r²SCAN+SOC single point with band energies (20 atoms, 36 k-points, with a search for the band edges over many further k-points): 14 s on 16 vCPUs (Intel Xeon)."]}}